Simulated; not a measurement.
{"formula": "In3S4", "space_group": "Fd-3m", "property": "vacancy", "of": {"defect": "In vacancy", "site": ["In", "8a", 0.125, 0.125, 0.125], "charge": 0}, "method": {"name": "r²SCAN supercell, relaxed in a fixed cell", "program": "dft", "known_error": "In 25 pure metals the vacancy's energy was 0.3 eV from the measured one on average and up to 1.1 eV off; no alloy or metallic compound was checked, and of magnetic compounds only two oxides, whose O vacancies were 0.3 and 0.9 eV too high."}, "notes": ["It is in a supercell of 56 atoms that repeats every 11.1 Å.", "Its cell was run without spin, so no moment was looked for.", "An element's sites are numbered in the order in which the structure lists them.", "The remaining notes are on the crystal's structure and ground state.", "A real form can lie above another if it is made at high pressure or temperature. DFT can also misrank two forms, as r²SCAN puts rutile above anatase, and hcp Co above bcc."], "caution": "Some of these results are doubtful; see the notes after them.", "structure": {"origin_choice": 2, "cell": {"a": 11.052}, "sites": [["In", "8a", 0.125, 0.125, 0.125], ["In", "16d", 0.5, 0.5, 0.5], ["S", "32e", 0.2585, 0.2585, 0.2585]], "relaxed_in": "r²SCAN", "starting_structure": "a calculated one from the Materials Project"}, "values": {"formation_energy_with_its_atom_put_in_its_element_eV": -1.08, "the_same_with_no_atom_moved_eV": -0.46, "element_as": "tetragonal In (space group I4/mmm)", "change_of_net_moment_muB": null}, "ground_state": {"method": "r²SCAN", "program": "dft", "energy_above_hull_meV_per_atom": 74, "magnetic_order": "none"}, "notes_on_the_results": {"notes": ["Another defect let the crystal relax to a form that is 10 meV per atom lower, so the crystal may be unstable, though in a metal so small a gain may come from the sampling of k-points.", "Of the sites that DFT relaxed, the cheapest is In1. Since its energy is below zero, the perfect crystal would give up some In to the element.", "Relaxing moves the nearest atoms: 4 S by 0.04 Å outwards on average.", "A learned potential (PET-OMat) gave DFT its first guesses, and found no other low minimum by pushing the atoms around this vacancy. Also relaxed: In2, 0.14 eV higher (its largest move is S's 0.41 Å).", "The remaining notes are on the crystal's structure and ground state.", "Another structure of this formula, one from Alexandria in space group R-3m, lies 17 meV per atom below the crystal."]}, "run_times": {"this_property": ["The learned potential PET-OMat, relaxations of a supercell with a vacancy (55 atoms, 2 defect positions): 54 s on 16 vCPUs (AMD EPYC).", "r²SCAN relaxation in a fixed cell, 4 runs (3×3×3 k-mesh): from 29 s (55 atoms, 6 steps) to 42 s (55 atoms, 9 steps) on 16 vCPUs (AMD EPYC), summing to 2.4 min.", "r²SCAN single point, 2 runs (14 atoms): 8 s (108 k-points) and 11 s (432 k-points) on 4 vCPUs.", "r²SCAN single point, 5 runs: from 16 s (55 atoms, 3×3×3 k-mesh) to 43 s (55 atoms, 108 k-points) on 16 vCPUs (AMD EPYC), summing to 2.4 min.", "Together these used 92 vCPU-minutes.", "Its runs, timed or not, include those on the perfect crystal, but not any shared ones behind its element's energy."]}}